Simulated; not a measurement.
{"formula": "C16H12N6Pd", "space_group": "P2_1/c", "property": "effective masses", "method": {"name": "r²SCAN+rVV10 without spin–orbit coupling or phonons, as the bare bands' conductivity masses, averaged over each edge's carriers at 300 K", "program": "The DFT code and BoltzTraP2 26.3.1"}, "notes": ["A carrier's mass is the harmonic mean over directions.", "The distance to the next band is the least at one k-point, among the states within 0.1 eV of the edge.", "A density-of-states mass gives the effective density of states at 300 K, and can lie under the conductivity mass where a band isn't parabolic.", "Values are capped at 50 mₑ. A heavier mass is only rough, and the interpolation's noise can make it far too light.", "The remaining notes are on the crystal's structure and ground state.", "In a crystal of molecules, the gap in r²SCAN+rVV10 was typically 35 to 45% narrower than by G₀W₀ in our tests."], "caution": "Some of these results are doubtful; see the notes after them.", "values": {"electron_mass_mₑ": 2.2, "electron_masses_by_direction_mₑ": {"at 3° from the normal to the bc plane": 1.5, "along b": 1.6, "at 3° from c": 11}, "electron_density_of_states_mass_mₑ": 2.7, "effective_density_of_conduction_states_at_300_K_per_cm3": 1.1e+20, "conduction_bottom_at": "Γ", "distance_to_the_next_conduction_band_eV": 0.0, "hole_mass_mₑ": 20, "hole_masses_by_direction_mₑ": {"along b": 8.8, "along c": 26, "normal to the bc plane": "over 50"}, "hole_density_of_states_mass_mₑ": 15, "effective_density_of_valence_states_at_300_K_per_cm3": 1.4e+21, "valence_top_at": "Γ", "distance_to_the_next_valence_band_eV": 0.0}, "structure": {"cell": {"a": 11.425, "b": 5.129, "c": 14.312, "beta": 124.49}, "sites": [["Pd", "2a", 0, 0, 0], ["C", "4e", 0.0234, 0.0635, 0.3875], ["C", "4e", 0.1113, 0.611, 0.8801], ["C", "4e", 0.1271, 0.6012, 0.1727], ["C", "4e", 0.2297, 0.0478, 0.7647], ["C", "4e", 0.2475, 0.5246, 0.9638], ["C", "4e", 0.3017, 0.6287, 0.6884], ["C", "4e", 0.3711, 0.5214, 0.32], ["C", "4e", 0.4081, 0.7355, 0.2821], ["N", "4e", 0.1064, 0.2375, 0.4712], ["N", "4e", 0.1648, 0.6926, 0.6356], ["N", "4e", 0.2431, 0.1863, 0.5183], ["H", "4e", 0.08, 0.7765, 0.8246], ["H", "4e", 0.1969, 0.2118, 0.7925], ["H", "4e", 0.3227, 0.0361, 0.1524], ["H", "4e", 0.3487, 0.6037, 0.988], ["H", "4e", 0.4525, 0.0902, 0.8926], ["H", "4e", 0.4822, 0.2034, 0.6754]], "relaxed_in": "r²SCAN+rVV10", "starting_structure": "a measured one from the Crystallography Open Database"}, "ground_state": {"method": "r²SCAN+rVV10", "program": "dft", "energy_above_hull_meV_per_atom": 231, "magnetic_order": "none"}, "notes_on_the_results": {"notes": ["Holes, whose edge lies at Γ: 8.84 mₑ along b, 25.8 along c and 710 normal to the bc plane, with a harmonic mean of 19.6. Their density-of-states mass, with all bands and valleys, is 14.9 mₑ. At the edge's own wavevector, the next band lies 0.06 eV lower. Among the states within 0.1 eV of the edge, that vertical distance falls to zero."], "on_the_method": {"known_error": "We have no test on crystals of molecules or on bands as narrow as its holes', whose masses depend strongly on the functional, and whose real carriers often hop as small polarons."}}, "run_times": {"this_property": ["r²SCAN+rVV10 single point with band energies, 6 runs (70 atoms, 16 k-points): from 22 s (bands at 201 k-points) to 2.4 min (bands at 320 k-points) on 16 vCPUs, summing to 7.5 min.", "BoltzTraP2, band interpolation and Boltzmann transport (70 atoms, 9 bands, 640 irreducible k-points): 12 s on 4 vCPUs (AMD EPYC).", "Together these used 2.0 vCPU-hours."]}}